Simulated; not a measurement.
{"series": "Ions by the loss of H from MH3(SH), in the gas", "what_changes": "the central atom, M", "about": "These values are gathered from the members' own records, and the series may have further members that aren't given here. A pair of members is compared in the methods that have both. The methods disagree on it if two put it in opposite orders, each by more than any stated margin, and it's otherwise too close to tell if one is within that margin. Signs are counted likewise. A percentage is null where the mean size is within the margin. Agreement between methods doesn't show that they're right.", "quantities": [{"quantity": "the threshold at 0 K of dissociative attachment, with the electron on what is lost, in eV", "methods_and_checks": ["A threshold is the least energy that an electron has to bring for the parts at rest, with no barrier or resonance calculated, and a negative one means that the step gives out energy. Single points in PySCF, in a triple-zeta basis with diffuse functions (quadruple zeta for CCSD(T)), on ωB97X-D3(BJ) structures, with a shared spin–orbit shift and, unless the value is vertical, zero-point energy. A member may never have been made. Each ion has the lowest form that any start reached. Other isomers weren't searched for, and may lie lower. Thresholds of attachment aren't checked against measurements."], "members": [{"member": "e⁻ + TiH3(SH) → TiH2(SH) + H⁻", "ωB97M-V": 1.47, "PBE0-D3(BJ)": 1.6, "r²SCAN-D4": 1.75, "B2GP-PLYP-D3(BJ)": 1.8, "CCSD(T)": 1.69}, {"member": "e⁻ + ZrH3(SH) → ZrH2(SH) + H⁻", "ωB97M-V": 2.28, "PBE0-D3(BJ)": 2.33, "r²SCAN-D4": 2.28, "B2GP-PLYP-D3(BJ)": 2.47, "CCSD(T)": 2.34}, {"member": "e⁻ + HfH3(SH) → HfH2(SH) + H⁻", "ωB97M-V": 2.61, "PBE0-D3(BJ)": 2.63, "r²SCAN-D4": 2.56, "B2GP-PLYP-D3(BJ)": 2.78, "CCSD(T)": 2.63}, {"member": "e⁻ + SiH3(SH) → SiH2(SH) + H⁻", "ωB97M-V": 3.07, "PBE0-D3(BJ)": 3.02, "r²SCAN-D4": 2.93, "B2GP-PLYP-D3(BJ)": 3.22, "CCSD(T)": 3.1}, {"member": "e⁻ + GeH3(SH) → GeH2(SH) + H⁻", "ωB97M-V": 2.65, "PBE0-D3(BJ)": 2.71, "r²SCAN-D4": 2.62, "B2GP-PLYP-D3(BJ)": 2.86, "CCSD(T)": 2.76}, {"member": "e⁻ + SnH3(SH) → SnH2(SH) + H⁻", "ωB97M-V": 2.34, "PBE0-D3(BJ)": 2.39, "r²SCAN-D4": 2.28, "B2GP-PLYP-D3(BJ)": 2.51, "CCSD(T)": 2.4}], "agreement": {"margin": 0.05, "all methods": {"on_each_member's_sign": {"agree": 6, "disagree": 0}, "on_each_pair's_order": {"agree": 13, "disagree": 0, "too_close_to_tell": 2}}, "PBE0-D3(BJ) against ωB97M-V": {"on_each_member's_sign": {"agree": 6, "disagree": 0}, "on_each_pair's_order": {"agree": 14, "disagree": 0, "too_close_to_tell": 1}, "mean_difference": 0.0433, "mean_absolute_difference_as_percent_of_the_mean_size": 2.5, "mean_absolute_difference_in_changes_between_members_as_percent_of_their_mean_size": 10.9}, "r²SCAN-D4 against ωB97M-V": {"on_each_member's_sign": {"agree": 6, "disagree": 0}, "on_each_pair's_order": {"agree": 13, "disagree": 0, "too_close_to_tell": 2}, "mean_difference": 0.0, "mean_absolute_difference_as_percent_of_the_mean_size": 3.9, "mean_absolute_difference_in_changes_between_members_as_percent_of_their_mean_size": 24.5}, "B2GP-PLYP-D3(BJ) against ωB97M-V": {"on_each_member's_sign": {"agree": 6, "disagree": 0}, "on_each_pair's_order": {"agree": 13, "disagree": 0, "too_close_to_tell": 2}, "mean_difference": 0.203, "mean_absolute_difference_as_percent_of_the_mean_size": 8.5, "mean_absolute_difference_in_changes_between_members_as_percent_of_their_mean_size": 11.1}, "CCSD(T) against ωB97M-V": {"on_each_member's_sign": {"agree": 6, "disagree": 0}, "on_each_pair's_order": {"agree": 14, "disagree": 0, "too_close_to_tell": 1}, "mean_difference": 0.0833, "mean_absolute_difference_as_percent_of_the_mean_size": 3.5, "mean_absolute_difference_in_changes_between_members_as_percent_of_their_mean_size": 13.2}}}, {"quantity": "the threshold at 0 K of dissociative ionisation, in eV", "methods_and_checks": ["A threshold is the least energy that an electron has to bring for the parts at rest, with no barrier or resonance calculated, and a negative one means that the step gives out energy. Single points in PySCF, in a triple-zeta basis with diffuse functions (quadruple zeta for CCSD(T)), on ωB97X-D3(BJ) structures, with a shared spin–orbit shift and, unless the value is vertical, zero-point energy. A member may never have been made. Each ion has the lowest form that any start reached. Other isomers weren't searched for, and may lie lower. The check that follows covers only the members that are marked as within it. On 16 measured thresholds of dissociative ionisation (of halomethanes, three hydrides and three carbonyls), ωB97M-V is off by a mean of 0.25 eV (2.1%), which passes the limit of 3% that was set beforehand, as do its trends."], "members": [{"member": "e⁻ + TiH3(SH) → TiH2(SH)⁺ (rearranged) + H + 2 e⁻", "note": "TiH2(SH)⁺ has 1 new H–H contact at a bonding distance (0.77 Å). So this value isn't comparable with an intact ion's. ωB97M-V is 0.35 eV from CCSD(T) for this value, so the main value is unsure.", "ωB97M-V": 9.37, "PBE0-D3(BJ)": 9.26, "r²SCAN-D4": 9.64, "B2GP-PLYP-D3(BJ)": 9.4, "CCSD(T)": 9.72}, {"member": "e⁻ + ZrH3(SH) → ZrH2(SH)⁺ + H + 2 e⁻", "ωB97M-V": 10.23, "PBE0-D3(BJ)": 10.08, "r²SCAN-D4": 10.14, "B2GP-PLYP-D3(BJ)": 10.13, "CCSD(T)": 10.23}, {"member": "e⁻ + HfH3(SH) → HfH2(SH)⁺ + H + 2 e⁻", "ωB97M-V": 10.5, "PBE0-D3(BJ)": 10.33, "r²SCAN-D4": 10.42, "B2GP-PLYP-D3(BJ)": 10.39, "CCSD(T)": 10.49}, {"member": "e⁻ + SiH3(SH) → SiH2(SH)⁺ + H + 2 e⁻", "ωB97M-V": 11.03, "PBE0-D3(BJ)": 11.01, "r²SCAN-D4": 11.06, "B2GP-PLYP-D3(BJ)": 10.97, "CCSD(T)": 11.11}, {"member": "e⁻ + GeH3(SH) → GeH2(SH)⁺ + H + 2 e⁻", "ωB97M-V": 10.73, "PBE0-D3(BJ)": 10.68, "r²SCAN-D4": 10.76, "B2GP-PLYP-D3(BJ)": 10.67, "CCSD(T)": 10.82}, {"member": "e⁻ + SnH3(SH) → SnH2(SH)⁺ + H + 2 e⁻", "ωB97M-V": 10.37, "PBE0-D3(BJ)": 10.27, "r²SCAN-D4": 10.34, "B2GP-PLYP-D3(BJ)": 10.26, "CCSD(T)": 10.41}], "agreement": {"margin": 0.05, "all methods": {"on_each_member's_sign": {"agree": 6, "disagree": 0}, "on_each_pair's_order": {"agree": 15, "disagree": 0}}, "PBE0-D3(BJ) against ωB97M-V": {"on_each_member's_sign": {"agree": 6, "disagree": 0}, "on_each_pair's_order": {"agree": 15, "disagree": 0}, "mean_difference": -0.1, "mean_absolute_difference_as_percent_of_the_mean_size": 1.0, "mean_absolute_difference_in_changes_between_members_as_percent_of_their_mean_size": 10.7}, "r²SCAN-D4 against ωB97M-V": {"on_each_member's_sign": {"agree": 6, "disagree": 0}, "on_each_pair's_order": {"agree": 15, "disagree": 0}, "mean_difference": 0.0217, "mean_absolute_difference_as_percent_of_the_mean_size": 0.9, "mean_absolute_difference_in_changes_between_members_as_percent_of_their_mean_size": 22.1}, "B2GP-PLYP-D3(BJ) against ωB97M-V": {"on_each_member's_sign": {"agree": 6, "disagree": 0}, "on_each_pair's_order": {"agree": 15, "disagree": 0}, "mean_difference": -0.0683, "mean_absolute_difference_as_percent_of_the_mean_size": 0.8, "mean_absolute_difference_in_changes_between_members_as_percent_of_their_mean_size": 9.0}, "CCSD(T) against ωB97M-V": {"on_each_member's_sign": {"agree": 6, "disagree": 0}, "on_each_pair's_order": {"agree": 15, "disagree": 0}, "mean_difference": 0.0917, "mean_absolute_difference_as_percent_of_the_mean_size": 0.9, "mean_absolute_difference_in_changes_between_members_as_percent_of_their_mean_size": 21.2}}}, {"quantity": "the threshold at 0 K of dissociative attachment, with the electron on what remains, in eV", "methods_and_checks": ["A threshold is the least energy that an electron has to bring for the parts at rest, with no barrier or resonance calculated, and a negative one means that the step gives out energy. Single points in PySCF, in a triple-zeta basis with diffuse functions (quadruple zeta for CCSD(T)), on ωB97X-D3(BJ) structures, with a shared spin–orbit shift and, unless the value is vertical, zero-point energy. A member may never have been made. Each ion has the lowest form that any start reached. Other isomers weren't searched for, and may lie lower. Thresholds of attachment aren't checked against measurements."], "members": [{"member": "e⁻ + TiH3(SH) → TiH2(SH)⁻ + H", "ωB97M-V": 0.72, "PBE0-D3(BJ)": 0.74, "r²SCAN-D4": 1.07, "B2GP-PLYP-D3(BJ)": 0.95, "CCSD(T)": 1.03}, {"member": "e⁻ + ZrH3(SH) → ZrH2(SH)⁻ (rearranged) + H", "note": "ZrH2(SH)⁻ has 1 stretched or broken S–H bond (3.42 Å) and 1 new Zr–H contact at a bonding distance (1.92 Å). So this value isn't comparable with an intact ion's.", "ωB97M-V": -0.08, "PBE0-D3(BJ)": -0.14, "r²SCAN-D4": -0.17, "B2GP-PLYP-D3(BJ)": -0.25, "CCSD(T)": -0.24}, {"member": "e⁻ + HfH3(SH) → HfH2(SH)⁻ (rearranged) + H", "note": "HfH2(SH)⁻ has 1 stretched or broken S–H bond (3.45 Å) and 1 new Hf–H contact at a bonding distance (1.91 Å). So this value isn't comparable with an intact ion's.", "ωB97M-V": -0.01, "PBE0-D3(BJ)": -0.07, "r²SCAN-D4": -0.11, "B2GP-PLYP-D3(BJ)": -0.14, "CCSD(T)": -0.13}, {"member": "e⁻ + SiH3(SH) → SiH2(SH)⁻ + H", "ωB97M-V": 2.05, "PBE0-D3(BJ)": 1.98, "r²SCAN-D4": 2.04, "B2GP-PLYP-D3(BJ)": 2.12, "CCSD(T)": 2.09}, {"member": "e⁻ + GeH3(SH) → GeH2(SH)⁻ + H", "ωB97M-V": 1.34, "PBE0-D3(BJ)": 1.31, "r²SCAN-D4": 1.32, "B2GP-PLYP-D3(BJ)": 1.39, "CCSD(T)": 1.41}, {"member": "e⁻ + SnH3(SH) → SnH2(SH)⁻ + H", "ωB97M-V": 0.81, "PBE0-D3(BJ)": 0.75, "r²SCAN-D4": 0.74, "B2GP-PLYP-D3(BJ)": 0.75, "CCSD(T)": 0.79}], "agreement": {"margin": 0.05, "all methods": {"on_each_member's_sign": {"agree": 5, "disagree": 0, "too_close_to_tell": 1}, "on_each_pair's_order": {"agree": 14, "disagree": 1}}, "PBE0-D3(BJ) against ωB97M-V": {"on_each_member's_sign": {"agree": 5, "disagree": 0, "too_close_to_tell": 1}, "on_each_pair's_order": {"agree": 14, "disagree": 0, "too_close_to_tell": 1}, "mean_difference": -0.0433, "mean_absolute_difference_as_percent_of_the_mean_size": 6.0, "mean_absolute_difference_in_changes_between_members_as_percent_of_their_mean_size": 3.7}, "r²SCAN-D4 against ωB97M-V": {"on_each_member's_sign": {"agree": 5, "disagree": 0, "too_close_to_tell": 1}, "on_each_pair's_order": {"agree": 14, "disagree": 1}, "mean_difference": 0.01, "mean_absolute_difference_as_percent_of_the_mean_size": 12.8, "mean_absolute_difference_in_changes_between_members_as_percent_of_their_mean_size": 17.2}, "B2GP-PLYP-D3(BJ) against ωB97M-V": {"on_each_member's_sign": {"agree": 5, "disagree": 0, "too_close_to_tell": 1}, "on_each_pair's_order": {"agree": 14, "disagree": 1}, "mean_difference": -0.00167, "mean_absolute_difference_as_percent_of_the_mean_size": 14.2, "mean_absolute_difference_in_changes_between_members_as_percent_of_their_mean_size": 18.3}, "CCSD(T) against ωB97M-V": {"on_each_member's_sign": {"agree": 5, "disagree": 0, "too_close_to_tell": 1}, "on_each_pair's_order": {"agree": 14, "disagree": 1}, "mean_difference": 0.02, "mean_absolute_difference_as_percent_of_the_mean_size": 14.4, "mean_absolute_difference_in_changes_between_members_as_percent_of_their_mean_size": 20.1}}}]}